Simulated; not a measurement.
{"formula": "C12H6Li2O4", "space_group": "P2_1/c", "property": "point defect", "of": {"defect": "C vacancy", "site": ["C", "4e", 0.4533, 0.2288, 0.1177]}, "method": {"name": "HSE06 supercell at one k-point, with the atoms held where r²SCAN+rVV10 left them after a search in PBEsol, and corrected for its size", "program": "VASP 6.6.1, with our DFT code for the band gap and the permittivities, and pydefect 0.10.1 for the correction"}, "notes": ["Only the nearest neighbours are listed, so longer bonds may be left out.", "The remaining notes are on the crystal's structure and ground state.", "The gap in r²SCAN+rVV10 is typically 20 to 30% too narrow, by our tests."], "caution": "Some of these results are doubtful; see the notes after them.", "structure": {"cell": {"a": 10.192, "b": 5.347, "c": 8.355, "beta": 100.76}, "sites": [["Li", "4e", 0.014, 0.1144, 0.147], ["H", "4e", 0.2732, 0.1774, 0.208], ["H", "4e", 0.2979, 0.6449, 0.4416], ["H", "4e", 0.497, 0.0545, 0.1673], ["C", "4e", 0.1401, 0.611, 0.1127], ["C", "4e", 0.2713, 0.5258, 0.0759], ["C", "4e", 0.3281, 0.2032, 0.6391], ["C", "4e", 0.3415, 0.6792, 0.9892], ["C", "4e", 0.4533, 0.2288, 0.1177], ["C", "4e", 0.4711, 0.6146, 0.9668], ["O", "4e", 0.0776, 0.0351, 0.6913], ["O", "4e", 0.1005, 0.6716, 0.5683]], "relaxed_in": "r²SCAN+rVV10", "starting_structure": "a measured one from the Crystallography Open Database"}, "values": {"host_band_gap_eV": 3.26, "stable_charges": [0], "transition_levels": []}, "ground_state": {"method": "r²SCAN+rVV10", "program": "our DFT code", "energy_above_hull_meV_per_atom": 140, "magnetic_order": "none"}, "notes_on_the_results": {"notes": ["Charges from +2 to −2 were calculated, in a supercell of 96 atoms whose images lie 9.9 Å apart. There, at one mean-value k-point, away from Γ, VASP relaxed 16 defect structures with PBEsol, and then, with r²SCAN+rVV10, the best at each charge that the defect held. A relaxation stops, often at its first step in the second functional, once it is predicted to gain under 4 meV more in the first or 8 meV in the second, and that gain is counted. One that runs out of steps may have up to 50 meV left. The size correction (after Kumagai and Oba) uses a static permittivity of 3.3 to 5.7 by axis. Of three sites it is on the one that is lowest at a charge of 0, by 1.13 and 3.41 eV in PBEsol. Its other charges were started only there, and on another site its levels may differ. Of the six sites that C has, only three were calculated.", "VASP then ran HSE06 on two of the defect's structures and on the perfect cell, with the atoms held. Those are the states that were stable in r²SCAN or might become so, and the hybrid hasn't tested any other charge. The valence-band top is the perfect cell's highest level, moved by r²SCAN's step from its k-point to the true top, and the gap of 3.3 eV is HSE06's by our DFT code.", "The defect is neutral at every Fermi level, with no level found in the gap. No positive state was found to be stable in the gap (though the crossing (+1/0) lies only 0.28 eV inside the valence band). No negative state was found to be stable in the gap.", "Counting from the valence-band top, the study from r²SCAN+rVV10's energies, in the same gap, has no level in the gap.", "At a charge of 0, one H atom nearby moves 1.7 Å, and then has 1 C at 1.11 Å, while one other H atom moves 1.6 Å, and 3 atoms have between them formed 1 C–H bond of 1.10 Å and 1 C–C bond of 1.52 Å.", "HSE06 often makes so wide a gap too narrow, by a few tenths of an eV or, in the widest, by over 2 eV, so levels may lie further from one edge or both than is given, and one just inside the true gap may be missed.", "The remaining notes are on the crystal's structure and ground state.", "Its volume ends 5% smaller than in the measured structure from which it began."], "on_the_method": {"known_error": "This sort of defect wasn't checked systematically, but donors' levels deeper than 0.1 eV were 0.3 eV from measured ones on average, and anion vacancies' 0.5 eV."}}, "run_times": {"this_property": ["Our DFT code, r²SCAN single point, 2 runs (48 atoms): 7 s (24 k-points) and 11 s (96 k-points) on 16 vCPUs (AMD EPYC).", "Our DFT code, r²SCAN single point with band energies, 3 runs (48 atoms, 24 k-points): from 14 s (bands at 48 k-points) to 15 s (bands at 74 k-points) on 16 vCPUs (AMD EPYC), summing to 43 s.", "Our DFT code, HSE06 single point with band energies (48 atoms, 30 k-points, bands at 3 k-points): 6.1 min on 16 vCPUs (Intel Xeon).", "Our DFT code, r²SCAN single point with band energies (48 atoms, 50 k-points, bands at 4 k-points): 14 s on 16 vCPUs (Intel Xeon).", "Our DFT code, r²SCAN DFPT Γ-point phonons, permittivity and Born charges with their ground state (48 atoms, 36 k-points, further k-points of its own for the field's response): 3.9 min on 16 vCPUs (Intel Xeon).", "pydefect, finite-size charge corrections, 16 runs: 2 to 4 s each on 4 vCPUs (AMD EPYC), summing to 42 s.", "Its runs, timed or not, include those on the perfect crystal, and the semilocal search for the defect's structures."]}}